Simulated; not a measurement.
{"formula": "WMn4Ir", "space_group": "F-43m", "property": "altermagnetism and spin splitting", "method": {"name": "r²SCAN", "program": "The DFT code and BoltzTraP2 26.3.1", "known_error": "Its classing of a given order agreed with a second analysis for all 137 antiferromagnets in our tests, and r²SCAN overstated the largest splitting by 40% in the one metal that we set against photoemission (Yang et al., arXiv:2405.12575)."}, "notes": ["The remaining notes are on the crystal's structure and ground state.", "r²SCAN can give a metal moments that are too large, or that the real one lacks, and can choose the wrong order."], "caution": "The crystal's structure or ground state is in some doubt; see the notes after the results.", "values": {"is_altermagnet": true, "largest_spin_moment_within_a_sphere_μB": 2.29, "wave_type": "d", "mean_splitting_in_the_top_1_eV_of_filled_states_eV": 0.166, "mean_splitting_in_the_bottom_1_eV_of_empty_states_eV": 0.17, "largest_splitting_in_those_filled_states_eV": 0.732, "largest_spin_polarisation_of_a_current_percent": 27, "is_clearly_below_other_sorts_of_order": null, "best_other_order_less_best_altermagnet_meV_per_magnetic_atom": 11}, "structure": {"cell": {"a": 6.72}, "sites": [["W", "4a", 0, 0, 0], ["Mn", "16e", 0.6242, 0.6242, 0.6242], ["Ir", "4c", 0.25, 0.25, 0.25]], "relaxed_in": "r²SCAN", "starting_structure": "a calculated one from the Alexandria database"}, "ground_state": {"method": "r²SCAN", "program": "dft", "energy_above_hull_meV_per_atom": 294, "magnetic_order": "antiferromagnetic"}, "notes_on_the_results": {"notes": ["In the calculated order, spins are opposed in 2/3 of the Mn–Mn pairs at 2.36 Å and in 2/3 at 2.39 Å. The real crystal's pattern can be another.", "It is an altermagnet, of d-wave type. No translation or inversion takes one spin's atoms to the other's, but a fourfold rotoinversion does. So the two spins' bands are split, with a sign that changes across two surfaces through Γ. Of the orders that were searched, the best that isn't an altermagnet lies 11 meV per Mn higher. An order that alternates from cell to cell is no altermagnet. For each of the 3 distinct ways to double the cell, the one that is most like this order was also run, with no atom moved from this order's own relaxed structure. The lowest of those, which alternates across the (111) planes, lies 45 meV per Mn higher. The energy that is given for the best other order counts the lowest of the doubled cells too.", "The splittings leave out spin–orbit coupling, and are between each band and the same band of the other spin at its k-point. A mean splitting is over a mesh of 1,009 k-points that is skewed to keep off the planes where symmetry allows no splitting. The largest splitting found in the top 1 eV of the filled states is 0.73 eV, between −1.34 and −0.60 eV from the Fermi level, at a point near k = (0.36, 0.36, 0.21). Bands are paired in order of energy, which understates a splitting where they cross. By BoltzTraP2, at 300 K and with one relaxation time for both spins, a current is polarised by up to 27%, one way along [0 1 1] and the other way along [0 1 −1]. Here k is in the reciprocal axes of the conventional cell.", "The remaining notes are on the crystal's structure and ground state.", "In its magnetic order, a distortion strains the crystal by up to 1.1% and shifts atoms by up to 0.01 Å, which is averaged out in the structure that is given."]}, "run_times": {"this_property": ["r²SCAN single point with band energies (6 atoms, 1,152 k-points, bands at 504 k-points, spin-polarised): 48 s on 16 vCPUs (Intel Xeon).", "BoltzTraP2, band interpolation and Boltzmann transport for one spin (6 atoms, 7 bands, 428 irreducible k-points): 5 s on 16 vCPUs (AMD EPYC).", "r²SCAN single point, 3 runs (spin-polarised): from 49 s (6 atoms, 8×8×8 k-mesh) to 1.7 min (12 atoms, 256 k-points) on 4 vCPUs (Intel Xeon), summing to 4.2 min.", "r²SCAN single point (12 atoms, 256 k-points, spin-polarised): 38 s on 16 vCPUs (Intel Xeon).", "Together these used 41 vCPU-minutes."]}}